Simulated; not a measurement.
{"formula": "LaSc3S6", "space_group": "P2_1/m", "property": "dielectric response", "method": {"name": "r²SCAN perturbation theory, at 0 K", "program": "dft", "known_error": "In our tests against measurements, in r²SCAN, electronic permittivities over 5, in transition metals' compounds, were typically 16% too high (12 crystals), and static ones under 20 in those compounds were 13% off (10, mostly measured at room temperature)."}, "notes": ["In our tests on crystals that have gaps under 1.5 eV and no Pb or Bi, the electronic permittivity was up to 40% off.", "The indices and the reflectance, at normal incidence, hold well below the gap and above the vibrations, and the polarisability is by Clausius and Mossotti's relation. A single permittivity is a mean over directions, and the single index and the reflectance follow from the mean electronic permittivity. The principal indices are listed lowest first, and the birefringence is their spread.", "Tensors have x along a and y in the plane of a and b, and a Born tensor is that of the atom at its site's listed position, with a row for each direction of the field. An element's sites are numbered in the structure's order.", "The listed frequencies are harmonic, at Γ and transverse, with each degenerate set given once. Stability away from Γ wasn't calculated."], "caution": "Some of these results are doubtful; see the notes after them.", "structure": {"cell": {"a": 10.72, "b": 3.838, "c": 10.926, "beta": 109.42}, "sites": [["La", "2e", 0.0553, 0.25, 0.2008], ["Sc", "2e", 0.1612, 0.25, 0.5912], ["Sc", "2e", 0.4513, 0.25, 0.3364], ["Sc", "2e", 0.6766, 0.25, 0.9986], ["S", "2e", 0.1286, 0.25, 0.9649], ["S", "2e", 0.3892, 0.25, 0.5536], ["S", "2e", 0.477, 0.25, 0.1117], ["S", "2e", 0.7189, 0.25, 0.7654], ["S", "2e", 0.7952, 0.25, 0.252], ["S", "2e", 0.9189, 0.25, 0.5847]], "relaxed_in": "r²SCAN", "starting_structure": "a calculated one from the Alexandria database"}, "values": {"static_permittivity": 18.9, "electronic_permittivity": 7.59, "ionic_permittivity": 11.3, "refractive_index": 2.76, "principal_refractive_indices": [2.723, 2.768, 2.776], "birefringence": 0.053, "reflectance_below_the_gap": 0.219, "electronic_polarisability_Å3_per_formula_unit": 34.8, "static_permittivity_tensor": [[17.3, 0, -0.1], [0, 20.5, 0], [-0.1, 0, 18.9]], "electronic_permittivity_tensor": [[7.42, 0, -0.04], [0, 7.71, 0], [-0.04, 0, 7.65]], "born_charges_e": [{"site": "La", "mean": 4.18, "tensor": [[4.35, 0, -0.07], [0, 3.98, 0], [-0.34, 0, 4.2]]}, {"site": "Sc1", "mean": 3.94, "tensor": [[3.89, 0, -0.13], [0, 4.63, 0], [0.01, 0, 3.29]]}, {"site": "Sc2", "mean": 3.98, "tensor": [[2.87, 0, 0.16], [0, 4.43, 0], [0.02, 0, 4.63]]}, {"site": "Sc3", "mean": 3.82, "tensor": [[3.67, 0, 0.09], [0, 3.89, 0], [0.31, 0, 3.91]]}, {"site": "S1", "mean": -2.69, "tensor": [[-2.59, 0, -0.41], [0, -3.03, 0], [-0.35, 0, -2.46]]}, {"site": "S2", "mean": -2.73, "tensor": [[-3.23, 0, 0.1], [0, -2.46, 0], [0.1, 0, -2.49]]}, {"site": "S3", "mean": -2.49, "tensor": [[-2.36, 0, 0.45], [0, -2.46, 0], [0.24, 0, -2.64]]}, {"site": "S4", "mean": -2.7, "tensor": [[-2.83, 0, -0.42], [0, -3.13, 0], [-0.2, 0, -2.12]]}, {"site": "S5", "mean": -2.63, "tensor": [[-1.72, 0, 0.1], [0, -2.83, 0], [0.2, 0, -3.32]]}, {"site": "S6", "mean": -2.68, "tensor": [[-2.03, 0, 0.13], [0, -3.0, 0], [0, 0, -3.0]]}], "infrared_active_frequencies_cm-1": [75, 90, 98, 104, 105, 139, 162, 176, 185, 195, 196, 205, 220, 224, 232, 234, 237, 247, 248, 261, 265, 271, 288, 312, 328, 341, 354], "permittivity_that_each_adds": [0.02, 0.06, 0.02, 0.12, 0.0, 0.0, 0.24, 0.67, 1.07, 0.76, 1.03, 0.35, 0.31, 1.05, 0.51, 0.72, 0.64, 0.91, 0.13, 1.11, 0.76, 0.38, 0.04, 0.08, 0.04, 0.11, 0.15], "other_optical_frequencies_cm-1": [85, 86, 98, 104, 115, 124, 128, 140, 151, 171, 182, 189, 205, 211, 213, 227, 234, 239, 240, 250, 253, 262, 267, 272, 278, 306, 312, 322, 352, 364], "highest_polar_longitudinal_frequency_cm-1": 392}, "ground_state": {"method": "r²SCAN", "program": "dft", "energy_above_hull_meV_per_atom": 32, "magnetic_order": "none"}, "notes_on_the_results": {"notes": ["The k-mesh may be coarse for the vibrations. It wasn't refined further, since a small error in their forces would change the static permittivity by under 4%.", "The least direct gap is only 0.97 eV in r²SCAN, whose gaps are usually too narrow, so the electronic permittivity and the figures that grow with it may be too large. In our tests r²SCAN's ε∞ was 7% above measurement in GaAs, but 29% in Cu₂O, whose band edge has d states.", "Of the 11.3 that the ions add to the mean permittivity, 1.11 comes from the vibration at 261 cm⁻¹ (kinetic energy 74% S and 24% Sc), 1.07 from that at 185 cm⁻¹ (57% S and 33% Sc) and 1.05 from that at 224 cm⁻¹ (81% S and 17% Sc). The lowest vibration that adds 0.1 or more is at 104 cm⁻¹ (44% Sc, 29% S and 26% La), and adds 0.12. The polar vibrations' mean frequency, weighted by what each adds and taken over inverse squares, is 214 cm⁻¹.", "The lowest optical vibration's kinetic energy is 46% Sc, 39% S and 15% La, and the highest one's 72% S and 27% Sc.", "The structure's symmetry forbids piezoelectricity.", "The remaining notes are on the crystal's structure and ground state.", "At its size, the gap in r²SCAN is typically 20 to 40% too narrow, by our tests, and can be under half the real one."]}, "run_times": {"this_property": ["r²SCAN DFPT Γ-point phonons, permittivity and Born charges with their ground state (20 atoms, 56 k-points, further k-points of its own for the field's response): 3.0 min on 16 vCPUs (Intel Xeon)."]}}